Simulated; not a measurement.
{"formula": "KSb2Se4", "space_group": "P-1", "property": "Mössbauer parameters", "of": {"nucleus": "121Sb"}, "method": {"name": "r²SCAN+rVV10", "program": "dft", "known_error": "In our tests its isomer shifts missed 16 measured ones by 0.5 mm/s on average, and its quadrupole couplings missed 83 measured ones of various elements, three of them Sb's, by 10% in the median."}, "notes": ["The parameters are for atoms at rest. Velocities are for the γ ray of 37.13 keV. The coupling is eQVzz, for the ground level's tabulated quadrupole moment Q of −543 mb (Stone, IAEA, INDC(NDS)-0833, 2021). A site's number counts its element's sites in the structure's order.", "The isomer shift is against InSb, from the density at the nucleus by a straight line that is fitted to the measured shifts of 16 sites. In our tests that line put InSb itself at +0.47 mm/s, and not at zero. How well it ranks similar crystals hasn't been tested.", "Spin–orbit coupling is left out, which can move the gradients at and beside Sb. In our tests it moved some heavy elements' by next to nothing, and Bi's in Bi₂Se₃ by over half.", "The remaining notes are on the crystal's structure and ground state.", "The gap in r²SCAN+rVV10 is typically 20 to 30% too narrow, by our tests."], "values": {"sites": {"Sb1": {"isomer_shift_mm_per_s": -5.28, "quadrupole_coupling_mm_per_s": 9.56, "Vzz_1e21_V_per_m2": -21.8, "asymmetry": 0.2, "Vzz_axis": "at 21° to its shortest bond (to Se)"}, "Sb2": {"isomer_shift_mm_per_s": -4.6, "quadrupole_coupling_mm_per_s": 8.83, "Vzz_1e21_V_per_m2": -20.1, "asymmetry": 0.41, "Vzz_axis": "at 42° to its shortest bond (to Se)"}}, "mean_isomer_shift_mm_per_s": -4.94}, "structure": {"cell": {"a": 6.476, "b": 7.001, "c": 9.464, "alpha": 81.12, "beta": 84.72, "gamma": 74.46}, "sites": [["K", "2i", 0.1849, 0.1874, 0.0637], ["Sb", "2i", 0.1579, 0.1855, 0.5484], ["Sb", "2i", 0.4398, 0.6002, 0.6686], ["Se", "2i", 0.0852, 0.4913, 0.7211], ["Se", "2i", 0.2207, 0.8558, 0.3777], ["Se", "2i", 0.3182, 0.9348, 0.7786], ["Se", "2i", 0.392, 0.5988, 0.086]], "relaxed_in": "r²SCAN+rVV10", "starting_structure": "a calculated one from the Materials Project"}, "ground_state": {"method": "r²SCAN+rVV10", "program": "dft", "energy_above_hull_meV_per_atom": 0, "magnetic_order": "none"}, "notes_on_the_results": {"notes": ["By Löwdin's projections, Sb1's valence shell holds 1.85 s and 2.54 p electrons, of which the p orbital along the axis of Vzz holds 0.95 electrons, and the two across it 0.80 each on average; Sb2's valence shell holds 1.82 s and 2.60 p electrons, of which the p orbital along the axis of Vzz holds 1.00 electrons, and the two across it 0.80 each on average. These counts move charge from anions to cations, so they compare only between sites with like neighbours, and to about 0.03 electron. In our tests such counts followed large changes of a gradient, but not always those of about 10%. In a few test crystals an s electron was worth about −19 mm/s of shift, and a p electron +1."]}, "run_times": {"this_property": ["r²SCAN+rVV10 single point with electric field gradients (14 atoms, 108 k-points): 22 s on 16 vCPUs (AMD EPYC).", "r²SCAN+rVV10 single point (14 atoms, 108 k-points): 25 s on 16 vCPUs (AMD EPYC).", "Together these used 13 vCPU-minutes."]}}